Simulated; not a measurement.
{"formula": "CrB2O4", "space_group": "C2/c", "property": "infrared spectrum", "method": {"name": "r²SCAN+U (U = 1 eV on Cr), from the harmonic vibrations at Γ and the Born charges, with those charges from Berry phases, and with the electronic permittivity in HSE06", "program": "dft", "known_error": "In our tests of r²SCAN on 200 measured infrared and Raman lines of 41 crystals, half of the frequencies were within 1.6% and nine in ten within 7%, soft ones worst, but no intensity was compared with a measurement; none of those tests was on a magnet."}, "notes": ["In our tests HSE06's electronic permittivity was 5% below the measured one in MnO, and 7 to 25% below PBEsol+U's in four oxides.", "By symmetry, the optical modes are 10Ag + 11Bg, seen in Raman spectra alone; and 9Au + 9Bu, seen in infrared spectra alone.", "Only a few kinds of bond are examined in naming a mode's motion, so it may also stretch others.", "The lines are at their harmonic, transverse frequencies. Stability away from Γ wasn't calculated. Intensities are areas, averaged over directions and for a mole of the formula as it's written. A relative one has the largest as 100, and is null where symmetry forbids the line. Brackets give the direction of the field that is absorbed. Only the main shares of the kinetic energy are given.", "The remaining notes are on the crystal's structure and ground state.", "In our tests on oxides, the gap in r²SCAN with a U missed measured ones by 0.5 eV on average, and was about as often too wide as too narrow.", "r²SCAN+U can choose the wrong magnetic order, or give one to a crystal that really has none."], "caution": "The crystal's structure or ground state is in some doubt; see the notes after the results.", "structure": {"cell": {"a": 9.402, "b": 5.83, "c": 4.415, "beta": 105.65}, "sites": [["Cr", "4e", 0, 0.1679, 0.25], ["B", "8f", 0.1914, 0.3931, 0.8858], ["O", "8f", 0.1447, 0.1614, 0.9822], ["O", "8f", 0.1461, 0.4194, 0.5503]], "relaxed_in": "r²SCAN+U (U = 1 eV on Cr)", "starting_structure": "a calculated one from the Open Quantum Materials Database"}, "values": {"infrared_active_lines": 18, "strongest_line_cm-1": 1030, "its_intensity_km_per_mol": 1783, "total_intensity_km_per_mol": 6399, "highest_polar_longitudinal_frequency_cm-1": 1256, "lines": [{"frequency_cm-1": 174, "symmetry": "Bg", "relative_intensity": null, "raman_active": true, "kinetic_energy": "Cr 98%"}, {"frequency_cm-1": 183, "symmetry": "Ag", "relative_intensity": null, "raman_active": true, "kinetic_energy": "Cr 92%"}, {"frequency_cm-1": 211, "symmetry": "Au (∥ b)", "relative_intensity": 8, "raman_active": false, "kinetic_energy": "Cr 57%, O 35%"}, {"frequency_cm-1": 229, "symmetry": "Bu (⊥ b)", "relative_intensity": 10, "raman_active": false, "kinetic_energy": "Cr 61%, O 31%"}, {"frequency_cm-1": 240, "symmetry": "Bg", "relative_intensity": null, "raman_active": true, "kinetic_energy": "Cr 78%, O 22%"}, {"frequency_cm-1": 262, "symmetry": "Bu (⊥ b)", "relative_intensity": 5, "raman_active": false, "kinetic_energy": "O 79%, Cr 17%"}, {"frequency_cm-1": 273, "symmetry": "Ag", "relative_intensity": null, "raman_active": true, "kinetic_energy": "O 78%, B 19%"}, {"frequency_cm-1": 329, "symmetry": "Bg", "relative_intensity": null, "raman_active": true, "kinetic_energy": "O 86%"}, {"frequency_cm-1": 336, "symmetry": "Au (∥ b)", "relative_intensity": 1, "raman_active": false, "kinetic_energy": "O 91%"}, {"frequency_cm-1": 348, "symmetry": "Bu (⊥ b)", "relative_intensity": 2, "raman_active": false, "kinetic_energy": "O 66%, Cr 26%"}, {"frequency_cm-1": 399, "symmetry": "Ag", "relative_intensity": null, "raman_active": true, "kinetic_energy": "O 70%, B 26%"}, {"frequency_cm-1": 418, "symmetry": "Au (∥ b)", "relative_intensity": 0, "raman_active": false, "kinetic_energy": "O 83%, B 16%"}, {"frequency_cm-1": 428, "symmetry": "Bg", "relative_intensity": null, "raman_active": true, "kinetic_energy": "O 75%"}, {"frequency_cm-1": 445, "symmetry": "Ag", "relative_intensity": null, "raman_active": true, "kinetic_energy": "O 97%"}, {"frequency_cm-1": 476, "symmetry": "Bu (⊥ b)", "relative_intensity": 13, "raman_active": false, "kinetic_energy": "O 78%, Cr 18%"}, {"frequency_cm-1": 524, "symmetry": "Au (∥ b)", "relative_intensity": 0, "raman_active": false, "kinetic_energy": "O 92%"}, {"frequency_cm-1": 531, "symmetry": "Bg", "relative_intensity": null, "raman_active": true, "kinetic_energy": "O 99%"}, {"frequency_cm-1": 586, "symmetry": "Ag", "relative_intensity": null, "raman_active": true, "kinetic_energy": "O 51%, B 48%", "motion": "stretches B–O"}, {"frequency_cm-1": 589, "symmetry": "Bg", "relative_intensity": null, "raman_active": true, "kinetic_energy": "O 73%, B 27%", "motion": "stretches B–O"}, {"frequency_cm-1": 621, "symmetry": "Ag", "relative_intensity": null, "raman_active": true, "kinetic_energy": "O 89%"}, {"frequency_cm-1": 635, "symmetry": "Bu (⊥ b)", "relative_intensity": 0, "raman_active": false, "kinetic_energy": "O 84%, B 16%"}, {"frequency_cm-1": 639, "symmetry": "Bg", "relative_intensity": null, "raman_active": true, "kinetic_energy": "B 67%, O 32%"}, {"frequency_cm-1": 689, "symmetry": "Au (∥ b)", "relative_intensity": 4, "raman_active": false, "kinetic_energy": "O 93%"}, {"frequency_cm-1": 703, "symmetry": "Ag", "relative_intensity": null, "raman_active": true, "kinetic_energy": "O 57%, B 43%"}, {"frequency_cm-1": 726, "symmetry": "Bu (⊥ b)", "relative_intensity": 18, "raman_active": false, "kinetic_energy": "O 84%, B 15%"}, {"frequency_cm-1": 769, "symmetry": "Au (∥ b)", "relative_intensity": 53, "raman_active": false, "kinetic_energy": "B 63%, O 37%", "motion": "stretches B–O"}, {"frequency_cm-1": 800, "symmetry": "Bg", "relative_intensity": null, "raman_active": true, "kinetic_energy": "O 97%"}, {"frequency_cm-1": 841, "symmetry": "Bg", "relative_intensity": null, "raman_active": true, "kinetic_energy": "O 67%, B 33%"}, {"frequency_cm-1": 857, "symmetry": "Ag", "relative_intensity": null, "raman_active": true, "kinetic_energy": "O 98%"}, {"frequency_cm-1": 925, "symmetry": "Bu (⊥ b)", "relative_intensity": 29, "raman_active": false, "kinetic_energy": "B 79%, O 20%", "motion": "stretches B–O"}, {"frequency_cm-1": 927, "symmetry": "Au (∥ b)", "relative_intensity": 12, "raman_active": false, "kinetic_energy": "B 66%, O 34%", "motion": "stretches B–O"}, {"frequency_cm-1": 930, "symmetry": "Bu (⊥ b)", "relative_intensity": 57, "raman_active": false, "kinetic_energy": "B 74%, O 25%", "motion": "stretches B–O"}, {"frequency_cm-1": 999, "symmetry": "Ag", "relative_intensity": null, "raman_active": true, "kinetic_energy": "B 58%, O 42%", "motion": "stretches B–O"}, {"frequency_cm-1": 1004, "symmetry": "Au (∥ b)", "relative_intensity": 33, "raman_active": false, "kinetic_energy": "O 79%, B 21%", "motion": "stretches B–O"}, {"frequency_cm-1": 1030, "symmetry": "Bu (⊥ b)", "relative_intensity": 100, "raman_active": false, "kinetic_energy": "B 59%, O 41%", "motion": "stretches B–O"}, {"frequency_cm-1": 1087, "symmetry": "Bg", "relative_intensity": null, "raman_active": true, "kinetic_energy": "B 92%", "motion": "stretches B–O"}, {"frequency_cm-1": 1103, "symmetry": "Ag", "relative_intensity": null, "raman_active": true, "kinetic_energy": "B 88%", "motion": "stretches B–O"}, {"frequency_cm-1": 1110, "symmetry": "Au (∥ b)", "relative_intensity": 11, "raman_active": false, "kinetic_energy": "B 90%", "motion": "stretches B–O"}, {"frequency_cm-1": 1141, "symmetry": "Bg", "relative_intensity": null, "raman_active": true, "kinetic_energy": "B 58%, O 42%", "motion": "stretches B–O"}]}, "ground_state": {"method": "r²SCAN+U", "program": "dft", "energy_above_hull_meV_per_atom": 70, "magnetic_order": "antiferromagnetic"}, "notes_on_the_results": {"notes": ["The Born charges, as means over directions and each element's atoms, are 2.33 for Cr, 2.50 for B and −1.83 for O. A line's dipole needn't follow from the mean Born charges, since their principal values run from −2.52 to −1.11 for O.", "The remaining notes are on the crystal's structure and ground state.", "The lowest calculated mixture of competing phases rests on the fitted energy of Cr, with which that metal's compounds are usually off by 0.1 eV for each of its atoms, and seldom by over 0.3. Alloys and other metal-rich compounds of Cr are left out in r²SCAN+U, and one of them might lower the mixture."]}, "run_times": {"this_property": ["r²SCAN+U finite-difference Γ-point phonons with their ground state (14 atoms, 126 k-points, spin-polarised): 5.3 min on 16 vCPUs (Intel Xeon).", "r²SCAN+U single point with Berry-phase polarisation, 22 runs (14 atoms, 252 k-points, spin-polarised): 13 to 38 s each on 16 vCPUs (Intel Xeon), summing to 9.5 min.", "HSE06 single point (14 atoms, 36 k-points, spin-polarised): 60 s on 16 vCPUs (Intel Xeon).", "HSE06 DFPT permittivity and Born charges with their ground state (14 atoms, 36 k-points, further k-points of its own for the field's response, spin-polarised): 4.5 min on 16 vCPUs (Intel Xeon).", "Together these used 5.4 vCPU-hours."]}}